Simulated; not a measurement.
{"formula": "HfZrCu4Al2", "space_group": "P-6m2", "property": "electric field gradients and quadrupole couplings", "method": {"name": "r²SCAN", "program": "dft", "known_error": "In our tests on 74 crystals, 83 quadrupole couplings of various elements lay typically 10% from the measured ones, and within 25% four times in five, though small ones can be far off."}, "notes": ["The gradients are for atoms at rest. Vzz is the tensor's principal value of largest size. A coupling is the size of eQVzz/h, for the isotope's tabulated quadrupole moment Q (Stone, IAEA, INDC(NDS)-0833, 2021). A site's number counts its element's sites in the structure's order.", "Spin–orbit coupling is left out, which can move the gradients at and beside Hf. In our tests it moved some heavy elements' by next to nothing, and Bi's in Bi₂Se₃ by over half."], "caution": "Some of these results are doubtful; see the notes after them.", "structure": {"cell": {"a": 4.186, "c": 7.964}, "sites": [["Hf", "1a", 0, 0, 0], ["Zr", "1d", "1/3", "2/3", 0.5], ["Cu", "2g", 0, 0, 0.3364], ["Cu", "2h", "1/3", "2/3", 0.1592], ["Al", "2i", "2/3", "1/3", 0.2494]], "relaxed_in": "r²SCAN", "starting_structure": "a calculated one from the Open Quantum Materials Database"}, "values": {"sites": {"Hf": {"Vzz_1e21_V_per_m2": -7.79, "asymmetry": 0.0, "isotope": "177Hf", "quadrupole_coupling_size_MHz": 635, "highest_NQR_line_MHz": 136}, "Zr": {"Vzz_1e21_V_per_m2": -2.83, "asymmetry": 0.0, "isotope": "91Zr", "quadrupole_coupling_size_MHz": 12.0, "highest_NQR_line_MHz": 3.61}, "Cu1": {"Vzz_1e21_V_per_m2": 0.64, "asymmetry": 0.0, "Vzz_axis": "along c (along its bonds to Cu and Hf)", "isotope": "63Cu", "quadrupole_coupling_size_MHz": 3.43, "highest_NQR_line_MHz": 1.71}, "Cu2": {"Vzz_1e21_V_per_m2": -0.59, "asymmetry": 0.0, "Vzz_axis": "along c (along its bonds to Cu and Zr)", "isotope": "63Cu", "quadrupole_coupling_size_MHz": 3.16, "highest_NQR_line_MHz": 1.58}, "Al": {"Vzz_1e21_V_per_m2": 2.64, "asymmetry": 0.0, "isotope": "27Al", "quadrupole_coupling_size_MHz": 9.37, "highest_NQR_line_MHz": 2.81}}}, "ground_state": {"method": "r²SCAN", "program": "dft", "energy_above_hull_meV_per_atom": 10, "magnetic_order": "none"}, "notes_on_the_results": {"notes": ["By Löwdin's projections, Cu1's d orbitals hold 9.66 electrons, and dxy + dx²−y² − (dxz + dyz)/2 − dz² is +0.03, with z along the axis of Vzz; Cu2's d orbitals hold 9.66 electrons, and dxy + dx²−y² − (dxz + dyz)/2 − dz² is +0.01, with z along the axis of Vzz. These counts move charge from anions to cations, so they compare only between sites with like neighbours, and to about 0.03 electron. A positive imbalance makes Vzz more positive, but uneven p orbitals, which aren't counted, often outweigh it.", "At Hf, Zr and Al, a coarser mesh of k-points may change the gradient by up to a quarter, or by 0.04 × 10²¹ V/m² where it is small."]}, "run_times": {"this_property": ["r²SCAN single point with electric field gradients (8 atoms, 4,400 k-points): 23 s on 16 vCPUs (AMD EPYC).", "r²SCAN single point with electric field gradients (8 atoms, 1,800 k-points): 42 s on 4 vCPUs (AMD EPYC).", "r²SCAN single point (8 atoms, 1,008 k-points): 35 s on 4 vCPUs (AMD EPYC).", "Together these used 11 vCPU-minutes."]}}